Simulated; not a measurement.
{"title": "Pd dissolved in Ti", "series": ["Guests in Ti, between the sites", "Guests in Ti, on the host's site", "Pd in elemental metals, between the sites", "Pd in elemental metals, on the host's site"], "method": "Plane-wave PAW DFT in our DFT code, in a neutral periodic cell of the ideal crystal, of fixed size, at 0 K, with no zero-point energy or spin–orbit coupling. The learned potential PET-OMat-S 1.0 proposed starting structures, and gives none of the values. r²SCAN relaxed them with quicker settings: a 2×2×2 k-mesh, a smearing of 0.2 eV, coarser grids, larger cores for a host's late metals, and plane waves that fade out around 390 eV. r²SCAN's energies are single points at those structures, on a 6×6×5 mesh (interpolated from a coarser one) with that cutoff at 390 eV and a search for lower electronic and magnetic states, and are extrapolated from a smearing of 0.1 eV to none. PBEsol, RPBE and optB86b-vdW gave single points on the coarse mesh, with spin only where r²SCAN has moments and with those structures stretched to each one's own lattice, and take r²SCAN's correction for the mesh.", "definitions": "A solution energy is that of putting one guest atom in the crystal, and is positive where that costs energy. The guest comes from face-centred cubic Pd. A removed host atom joins the host. A relaxation volume is by how much the defect would swell the crystal at a fixed shape (which the bulk modulus also assumes), from the cell's pressure. The strain energy is roughly what that swelling would take off the solution energy, and hasn't been taken off. A route's highest saddle includes the making of any vacancy, and so is its activation energy in equilibrium, along its easiest direction. Routes and sites that aren't listed aren't compared, and may be lower.", "known_errors": "These solution energies haven't been checked against measurements. Fast diffusers' activation energies in Ti and Zr were on average 24% off the measured ones. That misses our mark for the values. In tests, a final mesh 1.6 times as dense moved 9 solution energies by 0.03 eV on average (0.9% of their size, and 0.06 eV at most). Cells of twice the size moved 15 solution energies by 0.05 eV on average (1.4% of their size, and 0.19 eV at most). VASP in our DFT code's place moved 9 solution energies by 0.01 eV on average (0.3% of their size, and 0.03 eV at most).", "doubts": ["Some of these results are doubtful; see the notes after them."], "host": {"name": "Ti", "structure": "hexagonal close-packed", "space_group": "P6_3/mmc (194)", "r²SCAN lattice constants, Å": [2.936, 2.936, 4.639], "r²SCAN bulk modulus, GPa": 117, "supercell": "96 sites, at least 11.74 Å from their images"}, "sites": {"on the Ti site": {"solution energy, eV": {"r²SCAN": -0.83, "PBEsol": -0.92, "RPBE": -0.83, "optB86b-vdW": -0.9}, "agreement": "r²SCAN, PBEsol, RPBE and optB86b-vdW put it from -0.92 to -0.83 eV, a spread of 11% of r²SCAN's value.", "in r²SCAN": {"guest's nearest atoms' distances, Å": {"Ti": [2.84, 2.84, 2.85, 2.85, 2.85, 2.85, 2.92, 2.93, 2.93, 2.94, 2.94, 2.95]}, "guest's moment, μB": 0.0, "relaxation volume, Å³": -4.2, "those distances in the perfect crystal, Å": {"Ti": [2.87, 2.87, 2.87, 2.87, 2.87, 2.87, 2.94, 2.94, 2.94, 2.94, 2.94, 2.94]}, "guest's distance from the site, Å": 0.01, "largest move of a host atom, Å": 0.07, "strain energy of the fixed cell, eV": 0.0, "atoms around the guest (x y z from it, Å)": "Ti 1.44 -0.84 -2.30; Ti -0.01 1.68 -2.29; Ti -1.46 -0.82 -2.30; Ti -1.46 -0.83 2.30; Ti -0.01 1.68 2.30; Ti 1.45 -0.83 2.31; Ti 2.92 0.07 0.01; Ti 1.41 -2.56 0.01; Ti -1.42 -2.56 0.00; Ti 1.51 2.52 0.01; Ti -1.53 2.52 0.00; Ti -2.94 0.07 0.01"}}, "added, as an interstitial": {"solution energy, eV": {"r²SCAN": 1.2, "PBEsol": 1.15, "RPBE": 1.33, "optB86b-vdW": 1.18}, "agreement": "r²SCAN, PBEsol, RPBE and optB86b-vdW put it from 1.15 to 1.33 eV, a spread of 15% of r²SCAN's value.", "in r²SCAN": {"form": "The guest lies off the sites, 0.84 Å from the nearest. Empty or shared site: Ti (0.8 Å from the guest). An atom of Ti (2.3 Å from the guest) lies off the sites, 2.11 Å from an atom of Ti.", "guest's nearest atoms' distances, Å": {"Ti": [2.35, 2.41, 2.59, 2.68, 2.68, 2.76, 2.98, 2.99]}, "guest's moment, μB": 0.0, "relaxation volume, Å³": 16.9, "atoms around the guest (x y z from it, Å)": "Ti -0.67 -2.25 0.00; Ti 1.09 2.15 0.00; Ti 2.52 -0.61 0.00; Ti -0.60 1.07 -2.38; Ti -0.60 1.07 2.38; Ti -2.02 1.88 0.00; Ti 0.97 -1.54 -2.36; Ti 0.97 -1.54 2.37; Ti -3.38 -0.59 0.00; Ti -2.02 -1.46 2.36; Ti -2.02 -1.46 -2.37; Ti 2.39 1.05 -2.31; Ti 2.39 1.05 2.31", "strain energy of the fixed cell, eV": 0.06}}}, "compared": {"lowest of these sites": {"r²SCAN": "Ti site", "PBEsol": "Ti site", "RPBE": "Ti site", "optB86b-vdW": "Ti site"}, "each route's highest saddle over the guest on its lowest site, eV": {"as an interstitial": {"r²SCAN": 2.42, "PBEsol": 2.46, "RPBE": 2.49, "optB86b-vdW": 2.47}}}, "notes_on_the_results": {"doubts": ["The route as an interstitial has doubts, which its own record lists."]}, "run_times": ["r²SCAN relaxation of the perfect supercell, in our DFT code (96 atoms): 96 s on 16 vCPUs (AMD EPYC).", "r²SCAN single points at the full cutoff, on the fine mesh with a search for lower electronic states, and on the coarse mesh, in our DFT code, 8 runs (96 to 97 atoms): 514 to 3,380 s each on 16 vCPUs (AMD EPYC, AMD EPYC 9755, Intel Xeon).", "single points in PBEsol, RPBE, optB86b-vdW, in our DFT code, 3 runs (96 to 97 atoms): 118 to 3,298 s each on 8 vCPUs (AMD EPYC, AMD EPYC 9755, Intel Xeon).", "relaxations of a reference crystal or molecule in each functional, in our DFT code, 4 runs (1 to 2 atoms): 6 to 12 s each on 8 vCPUs (AMD EPYC, Intel Xeon).", "a search for single sites' forms with the learned potential PET-OMat-S 1.0, which only proposes structures (96 atoms): 54 s on 4 vCPUs (AMD EPYC).", "r²SCAN relaxations of one site, in our DFT code (96 atoms): 113 s on 8 vCPUs (Intel Xeon).", "a search for forms and paths with the learned potential PET-OMat-S 1.0, which only proposes structures (97 atoms): 288 s on 8 vCPUs (AMD EPYC).", "a stretch of the search for the lowest path, which is many r²SCAN relaxations and elastic bands, in our DFT code, 7 runs (97 atoms): 2 to 4,021 s each on 16 vCPUs (AMD EPYC, AMD EPYC 9755, Intel Xeon)."]}